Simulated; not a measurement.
{"formula": "ZnCO3", "space_group": "Pnma", "property": "refractive index and optical absorption", "method": {"name": "r²SCAN by independent particles, moved to HSE06's gap, without excitons, local fields, phonons or spin–orbit coupling", "program": "dft", "known_error": "In our tests on 54 crystals with direct gaps over 1.2 eV, it missed the refractive index measured below the gap by 3% on average, while Abbe numbers were about a quarter too high, and absorption near the edge was often only half the measured."}, "notes": ["Local fields, which are strong in a molecule or a molecular ion, would lower the index most along its bonds, and can halve the birefringence, though they hardly changed a carbonate's.", "Coordinates of k are in the reciprocal axes of the conventional cell.", "The remaining notes are on the crystal's structure and ground state.", "The gap in r²SCAN is typically 20 to 30% too narrow, by our tests."], "structure": {"cell": {"a": 5.877, "b": 7.531, "c": 4.361}, "sites": [["Zn", "4a", 0, 0, 0], ["C", "4c", 0.1334, 0.25, 0.4988], ["O", "4c", 0.0482, 0.25, 0.2294], ["O", "8d", 0.1818, 0.1021, 0.6326]], "relaxed_in": "r²SCAN", "starting_structure": "a calculated one from the Alexandria database"}, "values": {"refractive_index_at_long_wavelengths": 1.75, "electronic_permittivity": 3.05, "refractive_index_at_589_nm": 1.77, "refractive_index_at_589_nm_by_polarisation": {"along a": 1.67, "along b": 1.83, "along c": 1.8}, "birefringence_at_long_wavelengths": 0.151, "birefringence_at_589_nm": 0.159, "abbe_number": 58, "onset_of_direct_absorption_at_1_per_μm_eV": 6.2, "onset_above_band_gap_eV": 0.31, "onset_of_direct_absorption_at_10_per_μm_eV": 7.17, "direct_absorption_at_589_nm_per_μm": 0, "efficiency_of_an_ideal_solar_cell_0.5_μm_thick_by_direct_absorption_percent": 0.0}, "measured": ["Measured on ZnCO3 (R-3c): refractive index 1.7.", "Measured on ZnCO3 (smithsonite, R-3c): refractive index 1.85 (at 589 nm, in the basal plane).", "Measured on ZnCO3 (smithsonite, R-3c): refractive index 1.625 (at 589 nm, along c).", "Measured on ZnCO3 (R-3c): refractive index 1.848 (at 589 nm, in the basal plane).", "Measured on ZnCO3 (smithsonite, R-3c): refractive index 1.621 (at 589 nm, along c).", "Measured on ZnCO3 (smithsonite, R-3c): refractive index 1.623 (at 589 nm, along c).", "Measured on ZnCO3 (smithsonite, R-3c): size of the birefringence 0.228 (at 589 nm)."], "ground_state": {"method": "r²SCAN", "program": "dft", "energy_above_hull_meV_per_atom": 49, "magnetic_order": "none"}, "notes_on_the_results": {"notes": ["Every transition is moved up by 1.38 eV, which makes the least direct gap 5.89 eV, as in HSE06. That is also its band gap.", "The transition across r²SCAN's least direct gap, at a point near k = (0, 0, 0.4), is weak: its Kane energy 2|p|²/m is 0.07 eV, as a mean over polarisations (0.00 along a, 0.22 along b and 0.00 along c). The first transition at that point whose mean Kane energy is 1 eV or more lies 1.56 eV higher.", "Direct absorption that is under 1 per μm, but can still matter in a thick piece, begins at the least direct gap of 5.89 eV.", "Some polarisation reaches 1 per μm at 5.94 eV, and at 6.90 eV all of them do, a spread of 0.96 eV. By axis, it is first reached at 6.90 eV along a, 5.94 eV along b and 6.49 eV along c.", "Up to 13 eV, the mean ε₂, smoothed by 0.1 eV, has a peak of 3.6 at 8.8 eV.", "The onsets share the error of HSE06's gap. In our tests on crystals other than halides to which it gave 4 to 6 eV, HSE06 missed 14 measured band gaps by 0.4 eV on average, nearly always too narrow, and 28 edges of absorption by as much, either way.", "The remaining notes are on the crystal's structure and ground state.", "The crystal lies 49 meV per atom above another structure of this formula, a measured one (COD 9000099) in space group R-3c."]}, "run_times": {"this_property": ["HSE06 single point with band energies (20 atoms, 32 k-points, bands at 4 k-points): 13 s on 16 vCPUs (AMD EPYC).", "r²SCAN single point with independent-particle optics (20 atoms, 90 k-points, 45-point k-mesh for the optics, 116 bands, k·p interpolation between the k-points): 32 s on 4 vCPUs (AMD EPYC).", "r²SCAN single point with independent-particle optics (20 atoms, 90 k-points, 1 k-point for the optics, 33 empty bands): 15 s on 4 vCPUs (AMD EPYC).", "Together these used 6.6 vCPU-minutes."]}}